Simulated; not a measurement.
{"formula": "CaMnN2", "space_group": "Pnma", "property": "electric field gradients and quadrupole couplings", "method": {"name": "r²SCAN", "program": "dft", "known_error": "In our tests on 74 crystals, none a known magnet or with a U, 83 quadrupole couplings lay typically 10% from the measured ones, but small ones can be far off, and in four salts with nearly degenerate d orbitals Fe's Mössbauer splittings were mostly 1.6 to 3 times too large."}, "notes": ["The gradients are for atoms at rest. Vzz is the tensor's principal value of largest size. A coupling is the size of eQVzz/h, for the isotope's tabulated quadrupole moment Q (Stone, IAEA, INDC(NDS)-0833, 2021). A site's number counts its element's sites in the structure's order.", "The gradients are those of the magnetic state, whose order, uneven filling of the orbitals or slight distortion can give a site a gradient or an asymmetry that the structure's symmetry forbids. Where it makes a site's atoms differ, the largest is given. An NQR line leaves out the hyperfine field of that order, which would split it.", "The remaining notes are on the crystal's structure and ground state.", "r²SCAN can give a metal moments that are too large, or that the real one lacks, and can choose the wrong order."], "caution": "Some of these results are doubtful; see the notes after them.", "values": {"sites": {"Ca": {"Vzz_1e21_V_per_m2": -1.15, "asymmetry": 0.85, "isotope": "43Ca", "quadrupole_coupling_size_MHz": 1.13, "highest_NQR_line_MHz": 0.224}, "Mn": {"Vzz_1e21_V_per_m2": 3.72, "asymmetry": 0.83, "Vzz_axis": "at 46° to its shortest bond (to N)", "isotope": "55Mn", "quadrupole_coupling_size_MHz": 29.7, "highest_NQR_line_MHz": 8.07}, "N1": {"Vzz_1e21_V_per_m2": -1.73, "asymmetry": 0.31, "isotope": "14N", "quadrupole_coupling_size_MHz": 0.856, "highest_NQR_line_MHz": 0.709}, "N2": {"Vzz_1e21_V_per_m2": 2.09, "asymmetry": 0.09, "isotope": "14N", "quadrupole_coupling_size_MHz": 1.03, "highest_NQR_line_MHz": 0.798}}}, "structure": {"cell": {"a": 5.586, "b": 3.202, "c": 11.373}, "sites": [["Ca", "4c", 0.0604, 0.25, 0.1605], ["Mn", "4c", 0.38, 0.25, 0.9401], ["N", "4c", 0.2133, 0.25, 0.5182], ["N", "4c", 0.2693, 0.25, 0.8025]], "relaxed_in": "r²SCAN", "starting_structure": "a calculated one from the Alexandria database"}, "ground_state": {"method": "r²SCAN", "program": "dft", "energy_above_hull_meV_per_atom": 104, "magnetic_order": "antiferromagnetic"}, "notes_on_the_results": {"notes": ["By Löwdin's projections, Mn's d orbitals hold 5.52 electrons, and dxy + dx²−y² − (dxz + dyz)/2 − dz² is −0.01, with z along the axis of Vzz. These counts move charge from anions to cations, so they compare only between sites with like neighbours, and to about 0.03 electron. A positive imbalance makes Vzz more positive, but uneven p orbitals, which aren't counted, often outweigh it.", "At Ca, N1 and N2, a coarser mesh of k-points may change the gradient by up to a quarter, or by 0.04 × 10²¹ V/m² where it is small.", "Where the asymmetry is near 1, Vzz's sign and axis say little.", "The remaining notes are on the crystal's structure and ground state.", "Another structure of this formula, one built by analogy with a form of MgMnN₂, in space group R-3m, lies 86 meV per atom below the crystal.", "Without a U, r²SCAN may turn an insulating nitride with moments into a metal: in our tests HSE06 opened a gap of over 0.3 eV in 12 of 40 such metals."]}, "run_times": {"this_property": ["r²SCAN single point with electric field gradients, 2 runs (16 atoms, spin-polarised): 60 s (462 k-points) and 1.7 min (896 k-points) on 16 vCPUs (AMD EPYC).", "r²SCAN single point (16 atoms, 462 k-points, spin-polarised): 73 s on 16 vCPUs (AMD EPYC).", "Together these used 62 vCPU-minutes."]}}